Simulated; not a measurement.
{"formula": "KLaS2", "space_group": "R-3m", "property": "point defect", "of": {"defect": "Ba on K's site"}, "method": {"name": "r²SCAN+rVV10 supercell at one k-point, searched from several starting structures in PBEsol, corrected for its size, and set against HSE06's band edges", "program": "VASP 6.6.1, with our DFT code for the band edges and the permittivity, and pydefect 0.10.1 for the correction"}, "notes": ["Charges from +1 to −1 were calculated, in a supercell of 48 atoms whose images lie 11.5 Å apart. There, at one mean-value k-point, away from Γ, VASP relaxed nine defect structures with PBEsol, and then, with r²SCAN+rVV10, the best at each charge that the defect held. A relaxation stops, often at its first step in the second functional, once it is predicted to gain under 4 meV more in the first or 8 meV in the second, and that gain is counted. One that runs out of steps may have up to 50 meV left. The size correction (after Kumagai and Oba) uses a static permittivity of 7.2 to 13.9 by axis.", "The remaining notes are on the crystal's structure and ground state.", "The gap in r²SCAN+rVV10 is typically 20 to 30% too narrow, by our tests."], "caution": "Some of these results are doubtful; see the notes after them.", "structure": {"cell": {"a": 4.273, "c": 21.747}, "sites": [["K", "3a", 0, 0, 0], ["La", "3b", 0, 0, 0.5], ["S", "6c", 0, 0, 0.2374]], "relaxed_in": "r²SCAN+rVV10", "starting_structure": "a measured one from the Crystallography Open Database"}, "values": {"host_band_gap_eV": 3.49, "stable_charges": [1, 0], "transition_levels": [{"charges": "+1/0", "above_valence_band_eV": 3.42, "below_conduction_band_eV": 0.07, "kind": "shallow donor"}], "formation_energy_with_fermi_level_at_valence_band_top_eV": {"+1": -2.78, "0": 0.63}, "formation_energy_with_fermi_level_in_mid_gap_eV": -1.04, "growth_for_these_energies": {"favours_the_defect": "most", "chemical_potentials_from_elements_at_0_K_eV": {"Ba": -2.01, "K": -1.0}, "in_equilibrium_with": ["solid BaS from the Materials Project", "solid LaS from the Materials Project"]}}, "ground_state": {"method": "r²SCAN+rVV10", "program": "our DFT code", "energy_above_hull_meV_per_atom": 0, "magnetic_order": "none"}, "notes_on_the_results": {"notes": ["Aligned by the mean electrostatic potential, HSE06's valence-band top lies 0.34 eV below r²SCAN+rVV10's, and its conduction-band bottom 0.20 eV above r²SCAN+rVV10's, whose gap is 2.95 eV with the supercell's settings. Unless it is said below, a deep level stays put while those edges move, so its depth changes by that edge's shift.", "The level (+1/0) is shallow: no deeper state of its electron was found by a search that began in PBEsol, and a hydrogen-like model with a calculated band mass of 0.67 free-electron masses binds it by roughly 0.072 eV.", "At a charge of +1, it has 6 S at 3.19 Å, where K had 6 S at 3.23 Å.", "Much of the conduction-band bottom lies on La, whose 4f levels r²SCAN+rVV10 misplaces, so the defect's levels are less sure than usual. At a charge of −1 the extra electrons spread widely from each of the search's usual starting structures that settled in PBEsol, whose conduction band lies too low. So three distorted starting structures were relaxed again at a k-point where that band lies 0.21 eV higher. None gave a settled structure with those electrons localised in the gap. A DX centre isn't ruled out.", "With the Fermi level less than 2.78 eV above the valence-band top its energy is below zero, so it would form until it had pushed the Fermi level back.", "Only the nearest neighbours are listed, so longer bonds may be left out. HSE06 often makes so wide a gap too narrow, by a few tenths of an eV or, in the widest, by over 2 eV, so levels may lie further from one edge or both than is given, and one just inside the true gap may be missed. The edges' error also passes into the formation energies of charged states, and of those with a shallow or localised carrier."], "on_the_method": {"known_error": "Twenty donors' levels were 0.15 eV from measured ones on average, but the seven deeper than 0.1 eV were 0.4 off and the worst 1.4; formation energies were 0.5 eV off for Schottky and Frenkel pairs, nearly all in halides, and a like calculation of neutral oxygen vacancies was 0.8 eV off."}}, "run_times": {"this_property": ["Our DFT code, r²SCAN single point, 2 runs (4 atoms): 4 s (108 k-points) and 5 s (392 k-points) on 4 vCPUs (AMD EPYC).", "Our DFT code, r²SCAN single point with band energies, 2 runs (4 atoms, 108 k-points): 5 s (bands at 68 k-points) and 6 s (bands at 8 k-points) on 4 vCPUs (AMD EPYC).", "Our DFT code, HSE06 single point with band energies (4 atoms, 108 k-points, bands at 1 k-point): 20 s on 16 vCPUs (Intel Xeon).", "Our DFT code, r²SCAN single point with band energies (4 atoms, 196 k-points, bands at 4 k-points): 5 s on 4 vCPUs (Intel Xeon).", "Our DFT code, r²SCAN DFPT Γ-point phonons, permittivity and Born charges with their ground state (4 atoms, 108 k-points, further k-points of its own for the field's response): 33 s on 4 vCPUs (Intel Xeon).", "pydefect, finite-size charge corrections, 8 runs: 2 to 3 s each on 4 vCPUs (AMD EPYC), summing to 21 s.", "Its runs, timed or not, include those on the perfect crystal, and any on an element, but not those behind its hull of competing phases."]}}